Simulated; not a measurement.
{"formula": "Ca5Pd2Sn", "space_group": "I4/mcm", "property": "Mössbauer parameters", "of": {"nucleus": "119Sn"}, "method": {"name": "r²SCAN", "program": "dft", "known_error": "These runs use the DFT code's usual PAW data, as the ground state did."}, "notes": ["The parameters are for atoms at rest. Velocities are for the γ ray of 23.87 keV. The splitting has the sign of eQVzz, for the excited level's tabulated quadrupole moment Q of −132 mb (Stone, IAEA, INDC(NDS)-0833, 2021).", "The hyperfine field rests on the calculated magnetic order, leaves out its orbital and dipolar parts, and isn't given as a value. At Sb in Pd₂MnSb it was 15% too large (Phys. Rev. C 13, OSTI 7362589).", "The isomer shift is against CaSnO₃ or SnO₂, from the density at the nucleus by a straight line that is fitted to the measured shifts of 27 sites. How well it ranks similar crystals hasn't been tested.", "Spin–orbit coupling is left out, which can move the gradients at and beside Sn. In our tests it moved some heavy elements' by next to nothing, and Bi's in Bi₂Se₃ by over half.", "The gradients are those of the magnetic state, whose order, uneven filling of the orbitals or slight distortion can give a site a gradient or an asymmetry that the structure's symmetry forbids."], "caution": "The crystal's structure or ground state is in some doubt; see the notes after the results.", "structure": {"cell": {"a": 7.878, "c": 14.424}, "sites": [["Ca", "4c", 0, 0, 0], ["Ca", "16l", 0.1699, 0.6699, 0.137], ["Pd", "8h", 0.3765, 0.8765, 0], ["Sn", "4a", 0, 0, 0.25]], "relaxed_in": "r²SCAN", "starting_structure": "a calculated one from the Alexandria database"}, "values": {"sites": {"Sn": {"isomer_shift_mm_per_s": 1.91, "quadrupole_splitting_mm_per_s": -0.16, "Vzz_1e21_V_per_m2": 1.91, "asymmetry": 0, "Vzz_axis": "along c (towards a neighbouring Ca)", "contact_hyperfine_field_T": null}}}, "ground_state": {"method": "r²SCAN", "program": "dft", "energy_above_hull_meV_per_atom": 6, "magnetic_order": "ferromagnetic", "kind_of_order_is_decided_in_this_method": false}, "notes_on_the_results": {"notes": ["At Sn the calculation gives a contact hyperfine field of +6.7 T, counted as positive along the crystal's net spin moment.", "The remaining notes are on the crystal's structure and ground state.", "The magnetic order is undecided, since no order with opposed spins was tried. DFT often gives a metal weak moments that the real one lacks, so this one's may not be real."]}, "run_times": {"this_property": ["r²SCAN single point with electric field gradients (16 atoms, 432 k-points, spin-polarised): 3.0 min on 16 vCPUs (Intel Xeon).", "r²SCAN single point with electric field gradients on a coarser k-mesh as a check (16 atoms, 200 k-points, spin-polarised): 5.1 min on 4 vCPUs (Intel Xeon).", "Together these used 68 vCPU-minutes."]}}